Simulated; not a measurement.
{"material": "amorphous Si₀.₈In₀.₂O₁.₁₆N₀.₅ on GaN", "family": "amorphous insulators on GaN and silicon carbide", "design": {"channel": "GaN", "host": "Si", "guest": "In", "share": 0.2, "nitrogen": 0.3}, "what": "band alignment of amorphous Si₀.₈In₀.₂O₁.₁₆N₀.₅ on GaN(0001)", "method": "The line-up is the mean of 10 stacks in r²SCAN, and the insulator's edges are the median of 5 vibrating cells in dielectric-dependent PBE0. All were quenched with the learned potential PET-MAD. The channel's edges are HSE06's, with spin–orbit coupling. The code is our DFT code, but for the channel's lattice and spin–orbit shift and the permittivity, which are VASP's. The interfaces are abrupt, with no interlayer. A stack has a gap if r²SCAN gives it over 0.3 eV at its one k-point. The others are averaged in, and the barriers are unsound if they are the majority. The optical permittivity is from r²SCAN in VASP.", "check_against_measurements": {"summary": "Barriers for holes were compared with 18 photoemission values from three groups, mostly of simple oxides on GaN. A change of insulator within one group's values was 0.63 eV off, against 1.03 eV for predicting no change, but among the metal oxides alone it was hardly better than predicting no change. Barriers for electrons failed the same check (1.6 eV off, no better than no change), and oxynitrides, the interface's own dipole and the other properties are unchecked.", "properties": {"barrier for holes": {"bar": "missed, with an error in a change of 0.63 eV, where 0.5 was allowed and predicting no change gives 1.03", "least_change_taken_as_resolved": "0.65 eV"}}, "failed": {"barrier for electrons": "an error in a change of 1.63 eV, against a bar of 0.50 and 1.60 for predicting no change"}}, "known_limit": "Against 12 measured cases on GaN and SiC, ten of this method's conduction edges were within about 0.8 eV, as often high as low. MgO's was about 3 eV too low, and that of an oxide of Al and Ti 1.5 eV too high. So a change in the barrier for electrons between insulators was no better than predicting none.", "caveats": ["By our own rule, a cell is partly crystallised if its cations' strongest Bragg peak is over half a perfect crystal's. Glassy ones have 0.15 to 0.4 of it, and some lie between.", "The hybrid's gaps of these glasses can miss those of real films by about 2 eV either way. Silica's is 9.9 eV against a measured 8.9 (Afanas'ev and Stesmans, 2000), and MgO's barriers on GaN are 2.3 eV for holes and 0.1 for electrons, against a measured 1.2 and 2.8 (Supardan and colleagues, 2019)."], "against_photoemission": "This very pair wasn't compared. In the check's SiO₂ on GaN, the barrier for holes is within 0.1 eV of the median of 2 series of measurements (whose values span 1.2 eV). Nitrogen moves the valence edge, and this design may miss by another amount.", "percent_of_stacks_with_a_gap": 60.0, "channel_gap_ev": 3.154, "values": {"electron_barrier_ev": 1.518, "hole_barrier_ev": 0.588, "insulator_gap_ev": 5.26, "density_g_cm3": 3.152, "optical_permittivity": 2.865}, "standard_errors_of_sampling": {"electron_barrier_ev": 0.388, "hole_barrier_ev": 0.176, "insulator_gap_ev": 0.372, "density_g_cm3": 0.066, "optical_permittivity": 0.06}, "partly_crystallised_but_counted_with_the_rest": {"stacks": "0 of 10", "cells_of_the_glass": "0 of 5"}, "definitions": "The barrier for holes is the channel's valence edge less the insulator's, and that for electrons is the insulator's conduction edge less the channel's. By our own rule, the glass's valence edge passes over one filled level for every 20 anions, which in oxides usually puts it 0.2 to 0.7 eV under the highest, and with nitrogen can put it further. Its conduction edge passes over up to as many empty levels that are spread over fewer than ten atoms.", "run_times": ["r²SCAN and HSE06 on the channel's crystal in our DFT code (4 atoms): 11 s on 16 vCPUs (Intel Xeon).", "melt, quench and vibrations of the glass with PET-MAD, 6 runs (122 atoms): 2,942 to 3,242 s each on 4 vCPUs (AMD EPYC).", "r²SCAN relaxation of the glass in our DFT code, 5 runs (122 atoms): 268 to 362 s each on 16 vCPUs (Intel Xeon).", "levels of the glass in our DFT code, once with HSE06 and twice with dielectric-dependent PBE0, 5 runs (122 atoms): 294 to 440 s each on 16 vCPUs (Intel Xeon).", "r²SCAN relaxation of the glass in our DFT code, with no result: 646 s on 16 vCPUs (Intel Xeon).", "melt and quench of the insulator on the channel with PET-MAD, 10 runs (308 atoms): 714 to 1,751 s each on 16 vCPUs (AMD EPYC, Intel Xeon).", "r²SCAN relaxation of the stack in our DFT code, 10 runs (398 atoms): 426 to 1,520 s each on 16 vCPUs (Intel Xeon)."]}